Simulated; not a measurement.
{"property": "capture of carriers at a defect's level", "host": "hexagonal La₂O₃", "formula": "La2O3", "space_group": "P-3m1", "defect": "Ni on a site of La", "symbol": "Ni_La", "level": "(-1/-2)", "method": "Every value is calculated by DFT, and not measured, in our plane-wave PAW DFT code. Each is under its method's name: the screened hybrid HSE06; DD-r²SCAN, which is r²SCAN with a share of 1/ε∞ = 0.225 of unscreened exact exchange; the middle-range hybrid HISS; or plain r²SCAN, whose gap is too narrow. The cell has 120 sites, on r²SCAN's lattice, with one mean-value k-point and smooth cutoffs centred on 510 eV (HSE06 and HISS) and 540 eV (DD-r²SCAN and r²SCAN). Each charge's start came from a search of many sites, shapes and spins in r²SCAN and HSE06. HSE06 relaxed those starts. To find two states that a downhill path joins, one charge's structure is then given the other charge and relaxed. Each method relaxed both states at those spins, and followed each along the line through the minima, with closed shells kept unpolarised. Lower electronic states were searched for at both minima's structures, and not at the other points. The points take a looser SCF tolerance than the default, which moved a test's energy by under 0.2 meV. Where the carrier leaves its orbital on the defect, the difference of the two curves is extended as a straight line. Levels have Kumagai and Oba's correction (Phys. Rev. B 89, 195205), and count from that method's own band edges. The ions beyond the cell are added, as a second vibration that a point charge displaces, to the relaxation energies, Huang–Rhys factors, light, barriers and cross-sections. Cross-sections follow Alkauskas, Yan and Van de Walle (Phys. Rev. B 90, 075202), on each method's anharmonic curves. All take HSE06's electron–phonon coupling with the bands within 26 meV of the edge, uncorrected for the cell's charge, and a point charge's Sommerfeld factor at HSE06's harmonic mean mass. That analysis is by our own code. There is no spin–orbit coupling, dispersion term, vibrational entropy or narrowing of the gap by vibrations.", "lab_check": {"result": "This kind missed most of the marks that were set before it was compared with measurements. Only its levels passed. The figures are HSE06's, mostly for Si, Ge and GaN, and no gate oxide or silicon nitride was checked.", "levels": "Passed in HSE06 and DD-r²SCAN, and missed in the other two. 55 of 57 were found, and missed by 0.13 eV on average (10% of the gap), and by up to 0.67. DD-r²SCAN's missed by 0.13, HISS's by 0.18 and r²SCAN's by 0.28. Differences within a host missed by 0.14 eV, which is 90% of their mean size, though those over 0.2 eV had the right sign in 93% of pairs. The only three in oxides (Ga₂O₃ and ZnO) were all about 0.4 eV too shallow (34 to 71% of their depth). HSE06's gaps of GaN and AlN are 8% too narrow, and the other hybrids' 5 to 16% too wide. Oxides' gaps may be further off.", "relaxation_energies": "Missed. 20 were too large by 0.17 eV on average (53% of the measured mean), as an offset and not a factor, and the other hybrids' were larger still. In GaN about 0.07 eV of that comes from how the measured ones are defined. Changes within a host were good to 28%, and those over 0.1 eV had the right sign in 96% of pairs. Ten phonon energies were 37% too low, largely as they leave out the ions beyond the cell.", "light": "Missed. All 16 energies were too low, by 0.45 eV on average (17%; DD-r²SCAN's missed by 12% and HISS's by 11%) and by up to 1.3 in ZnO, though changes over 0.2 eV within a host all had the right sign. Ten widths in GaN were within 11% on average, but their order was unreliable.", "cross_sections": "Missed badly. 30 of 44 got a value. The 16 that release under three times their relaxation energy were off by a median factor of 10, and by up to 10⁵. The other 14 were off by a median factor of about 6,000, and by up to 10¹⁰ or more, nearly all too low, as were all 7 at attractive centres.", "barriers": "Missed. The cross-sections' own had a value for only 11, which missed by 0.02 eV on average, or as much as their size. Of the 16 classical barriers on the curves, 8 were under 0.1 eV, and the rest were 0.12 to 2.3 eV. So a high barrier or a small cross-section here doesn't show that the real capture is slow."}, "known_error": "A random sample, of 69 levels of 25 defects, was repeated in HSE06 in a cell about twice as large, at one k-point. In gaps over 2 eV the levels moved by 0.3% of the gap on average, the relaxation energies by 1.5% of their mean and the barriers by 5% of theirs. In narrower gaps those were 1.3%, 7% and 27%, the last mostly in a few cases. Cross-sections typically moved under twofold, but at worst by over 10⁵ (in Ge). By the later, fuller set of those repeats, about one in nine distances between the minima, and one in seven Huang–Rhys factors, moved by 10% or more. Searching 26 crossings in all coordinates changed their barriers by about 20% of their mean, and lowered 5 by over 0.1 eV. In a small cell, VASP's HSE06 repeated 172 sums of the two relaxation energies to 0.3% of their mean in the wider gaps, and to 0.5% in the narrower. In one more it ended in another electronic state, and was 55% higher. A barrier that rests on an extended curve is rough. Searching 47 defects again, with three times the random moves, found a state that was over 0.1 eV lower at 5 of their 154 stable charges (3%), all in oxides.", "definitions": "Q is the mass-weighted distance along the straight line from the higher charge's minimum (x = 0) to the lower's (x = 1). A charge's relaxation energy is its energy at the other's structure above its own minimum. Its phonon energy is from the cell's curvature along Q about that minimum, and its Huang–Rhys factor counts the phonons in its relaxation. A barrier on the curves is the least classical energy at which the two states meet, with the carrier at its band's edge. Tunnelling or a crossing off the line can make a real activation energy far lower, and a repulsive centre's field adds to it. Marcus's is (released − λ)²/4λ, for the mean relaxation energy λ, where the two are within twofold. A capture is inverted if it releases more than the final charge's relaxation energy. Light's energies are vertical ones, between the level and that band's edge. They're given where they lie in the gap and both charges keep the carrier on the defect, and don't show that it glows. A width is at half height, for a Gaussian. It takes one vibration along the line for all those in the cell, and so is narrower than they would give wherever soft and stiff ones both take part. A cross-section is for direct capture by many phonons alone, into one final structure, and is the coefficient over √(3kT/m), with the density-of-states mass. It leaves out capture through excited or hydrogen-like states, other vibrations, Auger capture and light, so a real one can be far larger. The carrier is taken to be in its band, though many oxides trap holes by themselves. A host's atom between the sites, with an empty site beside it, has sometimes just swung aside by about 1 Å, with its bonds whole. A small v is a vacancy.", "notes_with_values_in_HSE06_unless_they_name_another_method": ["In this host HSE06 traps a hole with no defect, about 0.29 eV from its band's edge. So a defect binds one only by as much as its level is deeper than that.", "Some of these results are doubtful; see the notes after them."], "band_gap_eV": {"HSE06": 5.24, "DD-r²SCAN": 6.03, "HISS": 5.89, "r²SCAN": 4.23}, "level_above_valence_band_eV": {"HSE06": 3.27, "DD-r²SCAN": 4.04, "HISS": 3.83, "r²SCAN": 2.51}, "distance_between_the_minima_u½Å": {"HSE06": 3.46, "DD-r²SCAN": 3.82, "HISS": 3.41, "r²SCAN": 3.42}, "longest_move_of_an_atom_Å": {"HSE06": 0.3, "DD-r²SCAN": 0.36, "HISS": 0.3, "r²SCAN": 0.32}, "part_of_each_relaxation_energy_from_ions_beyond_the_cell_eV": 0.31, "states": [{"charge": -1, "net_spin_μB": 2, "structure_in_HSE06": "One Ni lies 0.89 Å from a 7-fold site of La, with 3 O at 1.87 to 1.98 Å and 2 La at 3.23 to 3.24 Å. Of the host's other atoms, these have drawn together: O–La from 3.68 to 2.69 Å.", "relaxation_energy_eV": {"HSE06": 1.18, "DD-r²SCAN": 1.22, "HISS": 1.26, "r²SCAN": 1.05}, "phonon_energy_meV": {"HSE06": 24, "DD-r²SCAN": 22, "HISS": 25, "r²SCAN": 22}, "Huang_Rhys_factor": {"HSE06": 42.0, "DD-r²SCAN": 47.0, "HISS": 43.0, "r²SCAN": 39.0}}, {"charge": -2, "net_spin_μB": 1, "structure_in_HSE06": "One Ni lies between the sites, with 3 O at 1.94 to 2.10 Å and 2 La at 3.01 to 3.02 Å. A 7-fold site of La is empty, 1.17 Å from the Ni. Of the host's other atoms, these have drawn together: O–La from 3.68 to 2.69 Å.", "relaxation_energy_eV": {"HSE06": 1.19, "DD-r²SCAN": 1.26, "HISS": 1.27, "r²SCAN": 1.07}, "phonon_energy_meV": {"HSE06": 26, "DD-r²SCAN": 25, "HISS": 28, "r²SCAN": 25}, "Huang_Rhys_factor": {"HSE06": 39.0, "DD-r²SCAN": 43.0, "HISS": 40.0, "r²SCAN": 35.0}}], "electron_capture": {"reaction": "Ni_La(-1) + e⁻ → Ni_La(-2)", "centre": "repulsive", "energy_released_eV": {"HSE06": 1.97, "DD-r²SCAN": 2.0, "HISS": 2.06, "r²SCAN": 1.72}, "Marcus's_barrier_eV": {"HSE06": 0.13, "DD-r²SCAN": 0.12, "HISS": 0.12, "r²SCAN": 0.1}, "emitted_light_eV": {"HSE06": 0.78, "DD-r²SCAN": 0.73, "HISS": 0.79, "r²SCAN": 0.65}, "its_width_at_0_K_eV": {"HSE06": 0.47, "DD-r²SCAN": 0.47, "HISS": 0.49, "r²SCAN": 0.44}, "absorbed_light_that_frees_the_carrier_eV": {"HSE06": 3.14, "DD-r²SCAN": 3.21, "HISS": 3.32, "r²SCAN": 2.77}, "direct_multiphonon_cross_section_at_300_K_cm²": {"HSE06": 1.9e-18, "DD-r²SCAN": 3.9e-18, "HISS": 2.1e-18, "r²SCAN": 4.4e-18}, "its_range_among_the_hybrids_in_decades": 0.3, "in_HSE06": {"coupling_eV_per_u½Å": 0.0067, "coupling_taken_at": "Ni_La(-2)", "Sommerfeld_factor_at_300_K": 0.052, "coefficient_at_300_K_cm³_per_s": 2.2e-11, "cross_section_cm²": {"150 K": 2.2e-19, "450 K": 6.5e-18}, "its_activation_energy_near_300_K_eV": 0.08}}, "hole_capture": {"reaction": "Ni_La(-2) + h⁺ → Ni_La(-1)", "centre": "attractive", "energy_released_eV": {"HSE06": 3.27, "DD-r²SCAN": 4.04, "HISS": 3.83, "r²SCAN": 2.51}, "barrier_rests_on_an_extended_curve_in": "DD-r²SCAN", "Marcus's_barrier_eV": {"HSE06": 0.92, "DD-r²SCAN": 1.57, "HISS": 1.29, "r²SCAN": 0.49}, "emitted_light_eV": {"HSE06": 2.09, "DD-r²SCAN": 2.82, "HISS": 2.57, "r²SCAN": 1.46}, "its_width_at_0_K_eV": {"HSE06": 0.48, "DD-r²SCAN": 0.47, "HISS": 0.5, "r²SCAN": 0.45}, "absorbed_light_that_frees_the_carrier_eV": {"HSE06": 4.46, "DD-r²SCAN": 5.3, "HISS": 5.11, "r²SCAN": 3.58}, "doubts_on_the_cross_section": "An attractive centre often captures much faster through its hydrogen-like states.", "direct_multiphonon_cross_section_at_300_K_cm²": {"HSE06": 8e-24, "DD-r²SCAN": "under 1e-24", "HISS": "under 1e-24", "r²SCAN": 3e-19}, "in_HSE06": {"coupling_eV_per_u½Å": 0.024, "coupling_taken_at": "Ni_La(-1)", "Sommerfeld_factor_at_300_K": 17.0, "coefficient_at_300_K_cm³_per_s": 6.2e-17, "cross_section_cm²": {"150 K": "under 1e-24", "450 K": 6.4e-22}, "its_activation_energy_near_300_K_eV": 0.26}}, "agreement_between_methods": {"the_level_lies": {"in the gap's upper half": "HSE06, DD-r²SCAN, HISS and r²SCAN"}, "the_lower_barrier_on_the_curves_is": {"the electron's": "HSE06, DD-r²SCAN, HISS and r²SCAN"}, "the_electron's_capture_is": {"inverted": "HSE06, DD-r²SCAN, HISS and r²SCAN"}, "the_hole's_capture_is": {"inverted": "HSE06, DD-r²SCAN, HISS and r²SCAN"}, "range_of_λ_among_the_hybrids_as_percent_of_its_mean": 7}, "atoms_in_HSE06": {"orbital_that_takes_the_carrier": "By Löwdin's projections at x = 0.5 and one k-point, which can make like atoms differ, it has 86% on Ni1 (mostly d), and 0% on the half of the atoms that is furthest from the defect.", "bonds_and_near_distances_that_change_most_Å_from_-1_to_-2": ["O3–La5 2.808 → 2.581", "La1–Ni1 3.228 → 3.006", "La2–Ni1 3.239 → 3.022", "O3–Ni1 1.983 → 2.103", "O1–La4 2.479 → 2.369", "O2–La3 2.471 → 2.367"], "columns": "atom | place at x = 0, in Å from the defect's middle | move to x = 1, in Å | moments at x = 0 and 1, in μB | Bader charges likewise", "nearest_atoms": ["Ni1 | 0.00 0.00 0.00 | 0.23 -0.13 -0.15 | 1.69 0.96 | 1.18 0.63", "O1 | -0.70 -1.60 -0.66 | -0.04 -0.14 0.04 | 0.08 0.01 | -1.36 -1.37", "O2 | 1.03 1.42 -0.65 | 0.11 0.10 0.04 | 0.08 0.01 | -1.36 -1.37", "O3 | 1.16 -0.67 1.46 | 0.18 -0.12 0.06 | 0.09 0.04 | -1.40 -1.43", "La1 | 3.20 0.44 0.04 | -0.01 -0.03 0.00 | 0.00 -0.01 | 2.13 2.10", "La2 | 1.22 -3.00 0.03 | 0.01 0.03 0.00 | 0.00 -0.01 | 2.13 2.11", "O4 | -2.78 1.61 -0.70 | -0.08 0.05 -0.02 | 0.00 0.00 | -1.38 -1.38", "O5 | -0.78 0.45 -3.32 | -0.01 0.01 0.03 | 0.01 0.01 | -1.41 -1.41", "O6 | -2.94 -0.88 1.69 | -0.07 0.02 -0.01 | 0.00 0.00 | -1.45 -1.45", "O7 | -0.71 3.04 1.66 | -0.05 0.05 0.00 | 0.00 0.00 | -1.45 -1.45", "La3 | 1.13 3.79 0.04 | -0.01 0.01 0.00 | 0.01 0.00 | 2.15 2.13", "La4 | -2.70 -2.90 0.04 | -0.01 0.00 -0.01 | 0.01 0.00 | 2.15 2.13", "La5 | 3.16 -1.84 3.05 | -0.02 0.01 -0.01 | 0.01 0.01 | 2.13 2.13"]}, "curves_in_HSE06": {"columns": "x | Q in u½Å | the cell's energy in eV above its own minimum, of Ni_La(-1) | of Ni_La(-2). Brackets mark a point that the curve leaves out, as one charge's electrons are changing their state there or before it, and a dash one that wasn't obtained.", "points": ["-1.94 | -6.73 | 2.599 | –", "-1.40 | -4.85 | 1.388 | (3.461)", "-0.89 | -3.08 | 0.584 | 2.740", "-0.41 | -1.42 | 0.130 | 1.657", "0.00 | 0.00 | 0.000 | 0.885", "0.25 | 0.87 | 0.051 | 0.515", "0.50 | 1.73 | 0.209 | 0.236", "0.75 | 2.60 | 0.479 | 0.061", "1.00 | 3.46 | 0.867 | 0.000", "1.38 | 4.79 | 1.698 | 0.149", "1.77 | 6.12 | 2.810 | 0.606", "2.16 | 7.48 | 4.217 | 1.401", "2.58 | 8.92 | (5.549) | 2.595"]}, "host_crystal": {"primitive_cell_Å": ["3.9352 0.0000 0.0000", "-1.9676 3.4080 0.0000", "0.0000 0.0000 6.1270"], "supercell_matrix": [[2, 4, 0], [2, -2, 0], [-1, -2, -2]], "nearest_image_Å": 13.6, "means_over_directions_in_r²SCAN": {"optical_permittivity": 4.45, "static_permittivity": 26.2, "mean_longitudinal_optical_phonon_meV": 64}, "masses_of_one_band_and_valley_in_HSE06": {"electron": {"density_of_states": 1.0, "harmonic_mean": 1.0}, "hole": {"density_of_states": 2.3, "harmonic_mean": 1.9}}}, "notes_on_the_results": {"notes_with_values_in_HSE06_unless_they_name_another_method": ["This Ni_La(-1) lies 0.21 eV above the lowest that was found at that charge, and so is metastable. The level between the two charges' lowest states is at 3.48 eV from the valence band's edge.", "In Ni_La(-2), Ni has left its site."]}, "run_times": ["HSE06 relaxation and search for lower electronic states in our DFT code, 4 runs (120 atoms): 38 to 60 s each on one H100.", "HSE06 in our DFT code: both charges' relaxations, the points of both curves, and the searches for lower electronic states (120 atoms): 317 s on one H100.", "HSE06 relaxation of the perfect supercell, and band edges in the primitive cell, in our DFT code (120 atoms): 19 s on one H200.", "HSE06 electron–phonon couplings with the band edges in our DFT code (120 atoms): 281 s on one H100.", "DD-r²SCAN in our DFT code: both charges' relaxations, the points of both curves, and the searches for lower electronic states (120 atoms): 406 s on one H100.", "DD-r²SCAN relaxation of the perfect supercell, and band edges in the primitive cell, in our DFT code (120 atoms): 19 s on one H200.", "HISS in our DFT code: both charges' relaxations, the points of both curves, and the searches for lower electronic states (120 atoms): 409 s on one H100.", "HISS relaxation of the perfect supercell, and band edges in the primitive cell, in our DFT code (120 atoms): 31 s on one H200.", "r²SCAN in our DFT code: both charges' relaxations, the points of both curves, and the searches for lower electronic states (120 atoms): 1,453 s on 32 vCPUs (AMD EPYC 9755).", "r²SCAN relaxation of the perfect supercell, and band edges in the primitive cell, in our DFT code (120 atoms): 18 s on 32 vCPUs (AMD EPYC)."]}